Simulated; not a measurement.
{"material": "amorphous SiO₂/largely crystalline HfO₂ with an oxide layer of Sn, at 3.6×10¹⁴ cations/cm²", "family": "thinner and thicker dipole layers between amorphous silica and largely crystalline hafnia", "design": {"dopant": "Sn", "codopant": null, "share": 50, "cations": 4}, "added_cations_1e14_per_cm2": {"Sn": 3.63}, "method": "Learned potentials made this structure. NEP89 quenched the two films, and PET-MAD relaxed them, and then, with every mass set to 25 u, melted the middle of the stack at 5000 K, held it at 3200 K for 4.5 ps, cooled it to 1400 K in 9 ps and then to 100 K, and relaxed it. r²SCAN at 500 eV (PAW, Γ point, dipole correction) then relaxed it for up to 12 steps, towards 0.12 eV/Å. Atoms tagged 0 stayed where the potentials put them, and those tagged 2 moved as one body. The undoped stacks' and crystalline oxides' values were calculated beforehand in the DFT code, with the same PAW files. A threshold shift is the vacuum step of a blank, which is the same stack with a layer of HfO₂, less this stack's. The blank's layer has as many cations as this one. What HSE06 adds to the blank is taken from a blank with eight. No cell was tested for whether bonds still join the silica to the hafnia.", "check_against_measurements": "At this dose the method failed its check. With La, Al and Y, mean shifts from the blank were 0.165 V off, where predicting no shift gives 0.166, though the three came out in the measured order. From the stack with no layer, which wasn't the check's zero, they were 0.05 V off. The measured values were interpolated or scaled from other doses, and the other elements and quantities are unchecked at this one. No measured shift was compared for Sn.", "limits": "There is no silicon channel, gate metal or fixed charge, and the layer was put at the interface by hand. The potentials have no explicit long-range electrostatics. PET-MAD's energies favour large dipoles more than r²SCAN's do, so it probably exaggerates differences between layers. The slab's free faces can set its gap. The melt's height is fixed by an assumed volume for each oxide, which the added thickness mostly repeats.", "note": "This is one small glass. Its step scatters from glass to glass by 0.6 to 1.2 V, depending on the layer, so only the mean of many is a prediction. A state's shares are as the DFT code divides it among the atoms, and another division would give other shares.", "zero_of_the_shifts": "The blank only adds HfO₂ to HfO₂, which should shift nothing, yet its vacuum step lies 0.21 ± 0.05 V from that of the stack with no layer, for an unknown cause. So the zero of these shifts is unsure by about that much, and those from the blank were mostly more negative than the measured ones. This layer's mean shift is negative from the blank and positive from the stack with no layer, so the calculation doesn't show which way it moves a threshold.", "threshold_shift_of_all_cells_V": {"mean": -0.082, "standard_error": 0.066, "cells": 118, "mean_from_the_stack_with_no_layer": 0.111}, "r2SCAN": {"vacuum_step_hafnia_less_silica_eV": -1.336, "slab_gap_eV": 2.986, "highest_filled_state_shares": {"O": 0.95, "Si": 0.01, "Hf": 0.04, "Sn": 0.0}, "lowest_empty_state_shares": {"O": 0.6, "Si": 0.03, "Hf": 0.05, "Sn": 0.32}, "threshold_shift_V": -0.366, "largest_force_left_eV_per_angstrom": 0.048, "dopants": {"Sn": {"effective_coordination_number": 4.67, "oxygen_bond_angstrom": 2.016, "share_of_its_oxygens_on_Si": 0.29, "share_of_its_oxygens_on_Hf": 0.88}}, "Si_O_Si_bridges": 42, "oxygens_on_one_Si": 11, "O_O_bonds": 0}, "structure_from_the_learned_potentials": {"cell_angstrom": [10.5, 10.5, 28.0], "elements": "O Si Si O O Si Si O O Si O O Si O O O O O Si O O O O O O O O O Si O O Si O O O Si Si O O O Si O O O Si O O Si O O Si Si Si O Si O O O O Si O O Si Si Si O Si Si O O O O O O Hf O Hf Hf O O O O Hf Hf O Hf O O O O O O Hf Hf O O Hf Hf O O Hf O O Hf Hf O O O O Hf Hf O O Hf O O Hf O O O O O Hf O O Hf O Hf O Hf O O O O Hf O O O Hf O O O O Hf Sn O O O O O Sn O O Sn Sn O", "tags": "011101000001011010001111010101010000000011110111101000111001010111011001112211222121221112221211221122122221111211211122121212111222221211221121111111111111", "positions_angstrom": [[0.079, 10.281, 7.71], [7.236, 0.413, 15.823], [6.89, 6.496, 12.554], [1.253, 3.512, 9.798], [1.404, 2.57, 7.507], [7.251, 3.992, 8.806], [5.028, 10.358, 7.075], [2.867, 2.865, 5.396], [10.083, 4.404, 7.73], [9.795, 4.608, 6.119], [2.537, 8.238, 8.479], [8.21, 3.16, 9.743], [1.362, 2.436, 5.885], [9.192, 9.27, 11.942], [3.354, 0.658, 13.599], [9.0, 10.304, 5.551], [7.539, 7.486, 11.424], [5.268, 10.115, 8.654], [1.043, 3.939, 8.306], [8.203, 4.44, 5.768], [8.64, 9.2, 9.411], [5.417, 6.16, 11.969], [10.099, 3.036, 11.625], [0.745, 8.798, 10.317], [4.459, 1.349, 6.771], [0.904, 9.345, 13.077], [0.972, 0.906, 5.495], [4.71, 8.176, 10.356], [0.024, 10.211, 6.073], [1.583, 4.626, 12.095], [4.045, 9.175, 6.542], [3.54, 1.35, 12.083], [6.815, 3.069, 7.551], [0.403, 8.743, 5.552], [2.076, 5.134, 7.912], [9.358, 0.05, 8.763], [3.682, 5.298, 8.134], [0.218, 3.483, 5.358], [10.279, 6.094, 5.669], [7.656, 1.917, 5.432], [4.324, 6.688, 10.902], [0.32, 7.014, 12.237], [7.797, 5.192, 12.76], [2.062, 1.941, 11.699], [0.621, 7.326, 6.292], [3.985, 5.594, 9.724], [5.801, 0.342, 14.931], [5.134, 9.738, 10.239], [6.617, 9.882, 10.936], [2.228, 7.192, 6.081], [0.17, 8.588, 11.839], [4.264, 2.882, 6.243], [7.805, 0.562, 6.297], [8.265, 0.832, 7.842], [8.913, 2.22, 10.865], [4.086, 0.255, 10.995], [6.763, 5.409, 9.024], [6.435, 10.212, 6.292], [4.238, 3.925, 7.5], [1.507, 6.142, 11.551], [4.31, 6.599, 7.38], [1.159, 6.295, 9.966], [3.308, 7.849, 7.09], [1.171, 3.244, 11.364], [1.151, 7.705, 9.152], [9.642, 1.012, 10.039], [7.058, 3.302, 5.98], [7.955, 8.955, 10.892], [2.934, 6.864, 11.76], [5.545, 3.432, 5.363], [0.199, 7.421, 7.876], [7.909, 2.016, 12.078], [9.334, 7.563, 14.67], [9.888, 9.103, 16.801], [4.204, 3.775, 21.116], [0.322, 3.778, 22.59], [5.566, 9.278, 18.464], [3.04, 7.105, 17.026], [5.619, 5.53, 20.633], [3.089, 5.525, 20.828], [2.764, 0.274, 22.639], [10.176, 0.293, 19.008], [6.867, 2.024, 22.216], [0.498, 5.534, 18.463], [8.341, 5.525, 20.828], [6.868, 9.024, 22.216], [4.218, 8.548, 13.703], [4.338, 0.254, 18.915], [9.577, 5.416, 17.045], [8.013, 7.273, 22.64], [5.572, 3.778, 22.588], [5.616, 2.028, 20.631], [8.169, 3.404, 13.572], [1.618, 9.022, 22.218], [4.511, 8.587, 16.681], [1.871, 5.399, 16.905], [1.618, 5.524, 22.219], [4.205, 7.275, 21.117], [4.514, 2.511, 12.555], [1.123, 0.211, 15.15], [1.618, 2.024, 22.216], [0.322, 0.278, 22.59], [6.953, 9.389, 16.496], [9.455, 3.775, 21.116], [9.454, 7.276, 21.116], [0.322, 7.279, 22.592], [0.367, 2.029, 20.633], [9.643, 7.239, 19.039], [1.702, 3.855, 18.828], [9.962, 9.415, 14.925], [5.691, 5.519, 18.432], [3.09, 9.024, 20.828], [8.493, 0.225, 14.832], [8.51, 3.569, 17.104], [8.014, 0.274, 22.639], [9.659, 3.728, 18.946], [0.538, 2.127, 18.583], [7.342, 1.732, 16.759], [2.763, 7.272, 22.641], [3.09, 2.027, 20.827], [10.012, 2.977, 14.314], [8.34, 9.026, 20.828], [4.689, 2.153, 14.592], [2.764, 3.774, 22.642], [1.67, 7.484, 18.432], [9.454, 0.276, 21.115], [6.952, 6.636, 17.331], [5.816, 1.962, 18.421], [10.024, 2.272, 16.834], [4.203, 0.276, 21.115], [5.572, 0.279, 22.589], [0.369, 5.529, 20.634], [8.34, 2.026, 20.826], [5.571, 7.278, 22.592], [0.153, 8.848, 18.544], [0.368, 9.028, 20.632], [2.027, 8.084, 15.588], [4.718, 2.366, 16.743], [6.869, 5.524, 22.218], [5.619, 9.028, 20.633], [4.576, 7.28, 18.932], [6.924, 3.783, 18.341], [8.014, 3.774, 22.641], [3.121, 3.699, 17.285], [8.255, 6.469, 15.835], [6.732, 7.199, 14.134], [1.996, 1.913, 17.231], [4.368, 5.459, 16.933], [4.437, 3.744, 18.957], [6.833, 0.238, 18.738], [5.64, 8.703, 15.02], [2.803, 3.132, 15.123], [7.897, 4.552, 15.44], [2.545, 9.439, 14.258], [1.001, 2.203, 15.349], [6.458, 2.844, 14.334]]}, "structure_after_r2SCAN": {"cell_angstrom": [10.5, 10.5, 28.0], "elements": "O Si Si O O Si Si O O Si O O Si O O O O O Si O O O O O O O O O Si O O Si O O O Si Si O O O Si O O O Si O O Si O O Si Si Si O Si O O O O Si O O Si Si Si O Si Si O O O O O O Hf O Hf Hf O O O O Hf Hf O Hf O O O O O O Hf Hf O O Hf Hf O O Hf O O Hf Hf O O O O Hf Hf O O Hf O O Hf O O O O O Hf O O Hf O Hf O Hf O O O O Hf O O O Hf O O O O Hf Sn O O O O O Sn O O Sn Sn O", "tags": "011101000001011010001111010101010000000011110111101000111001010111011001112211222121221112221211221122122221111211211122121212111222221211221121111111111111", "positions_angstrom": [[0.079, 10.281, 7.71], [7.439, 0.492, 15.627], [6.977, 6.47, 12.455], [1.29, 3.508, 9.791], [1.404, 2.57, 7.507], [7.24, 3.991, 8.807], [5.028, 10.358, 7.075], [2.867, 2.865, 5.396], [10.083, 4.404, 7.73], [9.795, 4.608, 6.119], [2.537, 8.238, 8.479], [8.17, 3.118, 9.727], [1.362, 2.436, 5.885], [9.226, 9.273, 11.932], [3.473, 0.707, 13.527], [9.0, 10.304, 5.551], [7.594, 7.474, 11.33], [5.268, 10.115, 8.654], [1.043, 3.939, 8.306], [8.203, 4.44, 5.768], [8.646, 9.211, 9.4], [5.486, 6.13, 11.918], [10.073, 3.115, 11.542], [0.734, 8.796, 10.273], [4.459, 1.349, 6.771], [1.032, 9.339, 12.969], [0.972, 0.906, 5.495], [4.721, 8.165, 10.343], [0.024, 10.211, 6.073], [1.6, 4.633, 12.093], [4.045, 9.175, 6.542], [3.58, 1.385, 12.007], [6.815, 3.069, 7.551], [0.403, 8.743, 5.552], [2.076, 5.134, 7.912], [9.358, 0.05, 8.763], [3.682, 5.298, 8.134], [0.218, 3.483, 5.358], [10.279, 6.094, 5.669], [7.656, 1.917, 5.432], [4.363, 6.675, 10.894], [0.347, 7.015, 12.203], [7.915, 5.18, 12.598], [2.067, 1.961, 11.711], [0.621, 7.326, 6.292], [3.999, 5.583, 9.721], [6.01, 0.418, 14.733], [5.144, 9.726, 10.229], [6.625, 9.872, 10.936], [2.228, 7.192, 6.081], [0.201, 8.583, 11.798], [4.264, 2.882, 6.243], [7.805, 0.562, 6.297], [8.265, 0.832, 7.842], [8.925, 2.2, 10.821], [4.073, 0.245, 10.942], [6.794, 5.423, 9.008], [6.435, 10.212, 6.292], [4.238, 3.925, 7.5], [1.552, 6.147, 11.548], [4.31, 6.599, 7.38], [1.213, 6.295, 9.963], [3.308, 7.849, 7.09], [1.173, 3.26, 11.359], [1.161, 7.693, 9.139], [9.699, 1.021, 10.012], [7.058, 3.302, 5.98], [7.978, 8.965, 10.877], [2.987, 6.847, 11.779], [5.545, 3.432, 5.363], [0.199, 7.421, 7.876], [7.983, 1.94, 12.062], [9.466, 7.657, 14.522], [10.104, 9.159, 16.636], [4.47, 3.806, 20.925], [0.588, 3.809, 22.4], [5.842, 9.307, 18.28], [3.32, 7.125, 16.881], [5.886, 5.561, 20.442], [3.356, 5.556, 20.637], [3.03, 0.304, 22.448], [10.429, 0.325, 18.822], [7.134, 2.055, 22.026], [0.756, 5.583, 18.282], [8.608, 5.556, 20.638], [7.135, 9.054, 22.026], [4.416, 8.64, 13.521], [4.597, 0.272, 18.71], [9.818, 5.471, 16.878], [8.28, 7.304, 22.449], [5.839, 3.809, 22.398], [5.883, 2.059, 20.44], [8.387, 3.436, 13.437], [1.885, 9.053, 22.027], [4.772, 8.618, 16.503], [2.122, 5.445, 16.744], [1.885, 5.555, 22.028], [4.472, 7.306, 20.927], [4.6, 2.538, 12.383], [1.301, 0.23, 15.014], [1.885, 2.055, 22.026], [0.589, 0.308, 22.399], [7.193, 9.456, 16.272], [9.722, 3.806, 20.926], [9.721, 7.307, 20.926], [0.588, 7.31, 22.402], [0.634, 2.06, 20.442], [9.91, 7.284, 18.844], [1.947, 3.874, 18.64], [10.111, 9.509, 14.771], [5.931, 5.534, 18.26], [3.357, 9.055, 20.638], [8.697, 0.36, 14.633], [8.758, 3.615, 16.957], [8.28, 0.304, 22.448], [9.905, 3.762, 18.761], [0.778, 2.153, 18.395], [7.557, 1.797, 16.576], [3.03, 7.302, 22.45], [3.356, 2.057, 20.636], [10.281, 2.999, 14.124], [8.607, 9.056, 20.638], [4.894, 2.223, 14.421], [3.031, 3.805, 22.451], [1.936, 7.52, 18.265], [9.72, 0.306, 20.924], [7.191, 6.678, 17.193], [6.056, 1.993, 18.233], [10.251, 2.314, 16.651], [4.47, 0.306, 20.925], [5.838, 0.31, 22.398], [0.636, 5.56, 20.443], [8.607, 2.057, 20.636], [5.838, 7.309, 22.401], [0.423, 8.884, 18.353], [0.635, 9.059, 20.442], [2.281, 8.094, 15.46], [4.936, 2.388, 16.567], [7.135, 5.555, 22.027], [5.885, 9.059, 20.443], [4.805, 7.301, 18.737], [7.165, 3.823, 18.175], [8.281, 3.805, 22.45], [3.354, 3.734, 17.11], [8.476, 6.506, 15.694], [6.866, 7.182, 14.016], [2.232, 1.917, 17.044], [4.629, 5.468, 16.746], [4.682, 3.773, 18.773], [7.09, 0.277, 18.543], [5.846, 8.777, 14.826], [3.009, 3.207, 14.968], [8.184, 4.583, 15.271], [2.711, 9.446, 14.118], [1.237, 2.225, 15.185], [6.624, 2.97, 14.181]]}, "run_times": ["melt and quench of 2 cells with the learned potential PET-MAD, 64 runs (156 atoms): 2,024 to 5,084 s each on 4 vCPUs (AMD EPYC, Intel Xeon).", "r²SCAN relaxation, 128 runs (156 atoms): 91 to 918 s each on 16 vCPUs (AMD EPYC, Intel Xeon).", "HSE06 single point, 4 runs (156 atoms): 401 to 711 s each on 16 vCPUs (AMD EPYC, Intel Xeon)."]}